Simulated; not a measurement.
{"fragment": "H", "formula": "H", "covered_by": "CN*, 10 in the cell, or 6.2 a nm²", "face": "Ir(111)", "about": "Part of a network of reactions for the thermal atomic layer deposition of Ir on itself. The slab was cut from the crystal at rev-vdW-DF2's lattice (a = 3.859 Å), and is 11.1 Å thick, with its lowest 67% of atoms held. In rev-vdW-DF2's tests of this slab with Cl, CO and an adatom, a finer k-mesh than the energies' moved an energy of adsorption by up to 0.02 eV (1.0%), a wider cell (where the site was the same) by 0.05 eV (2.3%), and more held layers by 0.06 eV (2.9%), where the percentages are of those energies' mean size.", "method": "Plane-wave PAW DFT in our DFT code. rev-vdW-DF2 made the structures and vibrations, from starts that learned potentials proposed, and r²SCAN+rVV10, optB88-vdW and RPBE are single points on those structures. optB88-vdW is close kin to rev-vdW-DF2, so their agreement shows little. RPBE has no dispersion, so it binds large fragments too weakly, to the slab and to each other. A star marks what is adsorbed. Energies are electronic, with no zero-point energy unless they say so. PET-MAD ran with D3 dispersion. The slab is Ir150, with its lowest 100 atoms held, in a cell of 1.61 nm² by 27.5 Å, with a dipole correction. Its k-mesh is 2×2 shifted for structures and 3×3 shifted for energies, which are extrapolated from a Gaussian smearing of 0.2 eV. Each energy had a search for lower electronic states. rev-vdW-DF2's also tested for a magnet, and the other methods have spin only where it found one. In a bond or a structure the slab's atoms are marked (s) and the layer's (l), and z is from the slab's highest atom under the layer alone. Atoms count as bonded within 1.22 times the sum of their covalent radii plus 0.1 Å, and hollows of different stacking aren't told apart. Wavenumbers are with the slab held still, so by the reduced mass the stretch of a bond to one of its atoms is too low, by up to about half where that atom is much the lighter. The layer is held still too, so the stretch of a heavy atom's bond to one of its light atoms can be several times too low. The layer's copies are spectators, and whatever the equation names is added to them. Every structure has that same count, which stay whole on the slab but are arranged anew, and its energy is taken against the layer alone, as its own search arranged it, which needn't be the lowest way. What is added can squeeze the spectators into the rest of a small cell, which can cost more than on a wide face at this coverage. Only a metal atom that is added, bare or in a complex, may bond to spectators, and not if one of its ligands is their like. Any other bond to one counts as another species, and so as another step. Whether such a layer would form, or last at a process's temperature, isn't tested here.", "the_layer_alone_in_rev-vdW-DF2": {"copies_by_their_bonds": {"C to 2 Ir; N to 1 Ir": 10}}, "known_errors": ["Against 9 binding energies of H, O and small molecules on Ru, Rh and Ir, derived from measurements, the mean absolute error was 0.33 eV (29% of the mean size) in rev-vdW-DF2, 0.49 (43%) in r²SCAN+rVV10, 0.33 (29%) in optB88-vdW and 0.29 (25%) in RPBE. In rev-vdW-DF2, all of them were too strong. RPBE's error is mostly that of NH₃ and two alkanes, which it binds too weakly or not at all. In rev-vdW-DF2, 7 differences between them of over 0.2 eV (0.61 on average) were 25% off, and 100% had the right sign. So rev-vdW-DF2 missed our pass mark (0.2 eV and 25%, with differences under 50% off and 85% right in sign). Trends between faces are barely tested. No measured case had a halogen, a precursor or a large ligand, or was on Mo or a compound.", "That check is of clean faces. Among spectators only two values were checked, water's binding among O on Ru and CO's barrier to burning among O on Rh (with 0.44 of a layer, against the measured 0.5), and the mean absolute error was 0.18 eV (20% of the mean size) in rev-vdW-DF2, 0.33 (37%) in r²SCAN+rVV10, 0.18 (21%) in optB88-vdW and 0.27 (30%) in RPBE. These are too few for a pass.", "A lower arrangement may exist. A fragment that is no step's reactant has seldom had such a start.", "Of 161 random states and tops on covered faces, a search twice as long from another seed found one lower by over 0.1 eV for 29 (18%), by 1.12 eV at most, and only a higher one for 25. It found one for 1 of the 2 that had none.", "In 14 random cases with no spin in the narrower cells, VASP's r²SCAN+rVV10 gave the saddles' heights over their two ends within 0.008 eV of this program's on average (1.0% of their mean size), and 0.04 eV at worst."], "search": "The learned potential PET-MAD relaxed 73 starts, and then 32 changes to the lowest. Some were set aside, as it bonded to a spectator (8 starts). Another learned potential relaxed the lowest again. DFT relaxed 4 of the proposed structures.", "reaction": "0.5 H2(g) → H*", "its_energy_eV": {"covered": {"rev-vdW-DF2": -0.24, "r²SCAN+rVV10": -0.24, "optB88-vdW": -0.28, "RPBE": -0.24, "range": "0.04 eV, 16% of their mean size (0.04 eV without RPBE)", "signs": "agree"}, "clean": {"rev-vdW-DF2": -0.5, "r²SCAN+rVV10": -0.62, "optB88-vdW": -0.47, "RPBE": -0.37}}, "rise_from_the_clean_face_eV": {"rev-vdW-DF2": 0.26, "r²SCAN+rVV10": 0.38, "optB88-vdW": 0.19, "RPBE": 0.13, "range": "0.25 eV, 104% of their mean size (0.19 eV without RPBE)", "signs": "agree"}, "in_rev-vdW-DF2": {"bonded": "H to 1 Ir", "bonded_on_the_clean_face": "H to 1 Ir", "bonds_to_the_slab_Å": {"H1–Ir(s)": [1.6]}, "bader_charge_e": -0.01, "work_function_eV": {"the_layer_alone": 7.04, "with_it": 7.33}, "wavenumbers_cm-1": "461 543 2129", "to_the_nearest_spectators_Å": ["H1–C(l) 2.73", "H1–C(l) 2.76", "H1–N(l) 3.43"], "structure_Å": "H1 0.00 0.00 1.55; Ir(s) -0.06 0.06 -0.05; C(l) -2.22 1.59 1.56; C(l) 2.73 0.02 1.99; N(l) 1.30 3.10 2.20"}, "notes": ["Some of the clean face's values are from a cell of another width."], "run_times": ["a search for a fragment's layers with the learned potential PET-MAD (208 atoms): 9,002 s on 16 vCPUs (Intel Xeon).", "anneals by molecular dynamics, and relaxations with a learned potential, and not DFT (170 atoms): 122 s on one shared H100.", "relaxations with a learned potential, and not DFT, 2 runs (170 to 171 atoms): 2 s each on one shared H100.", "rev-vdW-DF2 relaxation of a slab in our DFT code, 9 runs (170 to 171 atoms): 273 to 714 s each on 16 vCPUs (AMD EPYC, Intel Xeon).", "a run of our DFT code that needed more memory, 3 runs (170 to 171 atoms): 250 to 349 s each on 16 vCPUs (AMD EPYC, Intel Xeon).", "rev-vdW-DF2 single point on a slab in our DFT code, with a search for lower electronic states, 3 runs (170 to 171 atoms): 874 to 2,747 s each on 32 vCPUs (AMD EPYC, Intel Xeon).", "a search for a fragment's poses with the learned potential PET-MAD (151 atoms): 114 s on 16 vCPUs (AMD EPYC).", "a search for a fragment's poses among spectators with the learned potential PET-MAD (171 atoms): 683 s on 16 vCPUs (AMD EPYC).", "r²SCAN+rVV10 single point on a slab in our DFT code, with a search for lower electronic states, 2 runs (170 to 171 atoms): 864 to 1,720 s each on 16 vCPUs (Intel Xeon).", "optB88-vdW single point on a slab in our DFT code, with a search for lower electronic states, 2 runs (170 to 171 atoms): 228 to 539 s each on 16 vCPUs (AMD EPYC, Intel Xeon).", "RPBE single point on a slab in our DFT code, with a search for lower electronic states, 2 runs (170 to 171 atoms): 247 to 357 s each on 16 vCPUs (AMD EPYC, Intel Xeon).", "rev-vdW-DF2 single point on a slab in our DFT code, with a search for lower electronic states (170 atoms): 84 s on 16 vCPUs (AMD EPYC).", "rev-vdW-DF2 force constants of an adsorbate by finite differences in our DFT code (171 atoms): 1,104 s on 16 vCPUs (Intel Xeon)."]}